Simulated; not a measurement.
{"formula": "PbBiO2Cl", "space_group": "Cmcm", "property": "relaxed structure and ground state", "method": {"name": "HSEsol", "program": "dft", "in_general": "The crystal is relaxed with density functional theory in a plane-wave PAW code, using HSEsol, a hybrid of PBEsol with a quarter of exact exchange at short range, with spin. DFT starts from a learned potential's guess (PET-MAD or PET-OMat) where that lies near the starting structure, and from the starting structure too where the guess goes far. A few collinear magnetic orders are tried wherever a moment survives, and the relaxation keeps the starting symmetry unless such an order lowers it. All this is at 0 K, for perfectly ordered crystals, without zero-point energy, spin–orbit coupling, a Hubbard U or long-range dispersion forces. Here r²SCAN relaxes each crystal first and searches its magnetic orders. HSEsol then relaxes it again on a coarser k-mesh, and its energy is corrected to the usual mesh by the change that r²SCAN shows between the two. In HSE06, where we tested it, that leaves an error of about 2 meV per atom in an insulator, and up to 20 in a metal. Where both functionals give a crystal no moments and a gap of over 0.15 eV, and r²SCAN shows that the coarser mesh displaces its structure, that is corrected in the same way.", "caveats": ["Spin–orbit coupling, which is left out, may narrow this gap. In our tests on 266 insulators with bismuth, pooled over methods from PBE and r²SCAN to hybrids and G₀W₀, it took 0.45 eV off the gap in the median, and up to 1.7.", "HSEsol keeps HSE06's screening length, which HSE06's authors chose partly by its agreement with 13 solids' measured band gaps, and this crystal may have been among them."]}, "values": {"volume_Å3_per_atom": 18.92, "density_g_per_cm3": 8.49, "formation_energy_eV_per_atom": -1.29, "band_gap_eV": 2.98, "least_direct_gap_eV": 3.0, "magnetic_order": "none"}, "structure": {"cell": {"a": 5.579, "b": 12.28, "c": 5.523}, "sites": [["Pb", "4c", 0, 0.1072, 0.25], ["Bi", "4c", 0, 0.4107, 0.25], ["O", "8e", 0.2636, 0, 0], ["Cl", "4c", 0, 0.7547, 0.25]], "relaxed_in": "HSEsol", "starting_structure": "a measured one from the Crystallography Open Database", "before_relaxation": {"space_group": "Cmcm", "cell": {"a": 5.627, "b": 12.425, "c": 5.575}, "sites": [["Pb", "4c", 0, 0.115, 0.25], ["Bi", "4c", 0, 0.41, 0.25], ["O", "8e", 0.25, 0, 0], ["Cl", "4c", 0, 0.75, 0.25]]}}, "measured": ["Measured at an unlisted temperature: a = 5.627 Å, b = 12.425 Å and c = 5.575 Å (Arkiv for Mineralogi och Geologi 2, 565, 1960; COD 9012425). The relaxed volume is 2.9% smaller. In the measured cell, the relaxed fractional coordinates put every atom within 0.10 Å of its measured place."], "notes_on_the_results": {"notes": ["Relaxed PbBiO₂Cl: space group Cmcm, 10 atoms in the primitive cell, 18.92 Å³ per atom, 8.49 g/cm³", "Neighbours: Pb has 4 O at 2.41 Å and 4 Cl (2 at 3.24 and 2 at 3.33 Å). Bi has 4 O at 2.20 Å and 4 Cl (2 at 3.38 and 2 at 3.43 Å). O has 2 Bi at 2.20 Å and 2 Pb at 2.41 Å. Cl has 4 Pb (2 at 3.24 and 2 at 3.33 Å) and 4 Bi (2 at 3.38 and 2 at 3.43 Å). The shortest Bi–Bi distance is 3.53 Å, Pb–Bi 3.69 Å and Pb–Pb 3.82 Å.", "Formation energy: −1.290 eV per atom, from fcc Pb (space group Fm-3m), rhombohedral Bi (space group R-3m), O₂ molecules and Cl₂ molecules.", "Magnetism: no moments.", "r²SCAN had relaxed the crystal to 19.74 Å³ per atom.", "Band gap (HSEsol): 2.98 eV, indirect, from a point near k = (0, 0, 0.2) to Γ. At their nearest, the two edges' k-points lie 0.22 Å⁻¹ apart. The least direct gap is 3.00 eV, at Γ. Spin–orbit coupling, which is left out, may narrow this gap. In our tests on 266 insulators with bismuth, pooled over methods from PBE and r²SCAN to hybrids and G₀W₀, it took 0.45 eV off the gap in the median, and up to 1.7. On this structure r²SCAN's gap is 2.57 eV, and its least direct gap is 2.58 eV. Here k is in the reciprocal axes of the conventional cell."]}, "run_times": {"this_calculation": ["r²SCAN single point, 3 runs (10 atoms): from 4 s (36 k-points) to 7 s (200 k-points) on 4 vCPUs (AMD EPYC), summing to 17 s.", "r²SCAN relaxation (10 atoms, 48 k-points, 7 steps): 9 s on 4 vCPUs (AMD EPYC).", "r²SCAN relaxation (10 atoms, 200 k-points, 2 steps): 10 s on 16 vCPUs (Intel Xeon).", "HSEsol relaxation (10 atoms, 36 k-points, 6 steps): 1.9 min on 16 vCPUs (AMD EPYC).", "r²SCAN single point with band energies, 3 runs (10 atoms, 48 k-points): from 6 s (bands at 17 k-points) to 9 s (bands at 75 k-points) on 4 vCPUs, summing to 23 s.", "HSEsol single point with band energies (10 atoms, 48 k-points, bands at 4 k-points): 81 s on 16 vCPUs (Intel Xeon).", "Together these used 57 vCPU-minutes."]}}